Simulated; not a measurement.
{"formula": "ZnMn3F8", "space_group": "C222", "property": "Bader charges", "method": {"name": "r²SCAN+U (U = 1.7 eV on Mn), with Bader's analysis of the density", "program": "our DFT code", "known_error": "In our tests on over 100 crystals, our DFT code's and VASP's mean charges of an element differed by 0.01 e in the median, and by about 0.3 e at most, in perchlorates, where our DFT code's match a calculation with all the electrons."}, "notes": ["A Bader charge is not an oxidation state: in a salt it's usually smaller, and in an alloy it also counts how the atoms share the space.", "Our own script averages the atoms' charges, and gives any maximum of the density on a bond between two like atoms of a non-metal or metalloid to those atoms.", "The remaining notes are on the crystal's structure and ground state.", "In our tests on five chlorides and bromides, the gap in r²SCAN with a U was up to 1.5 eV too narrow. We have tested no fluoride, whose gap may be several eV too narrow.", "r²SCAN+U can choose the wrong magnetic order, or give one to a crystal that really has none."], "caution": "The crystal's structure or ground state is in some doubt; see the notes after the results.", "values": {"mean_charges_e": {"Zn": 1.5, "Mn": 1.66, "F": -0.81}, "mean_basin_volumes_Å3": {"Zn": 8.9, "Mn": 10.7, "F": 16.1}}, "structure": {"cell": {"a": 5.61, "b": 9.978, "c": 6.242}, "sites": [["Zn", "2a", 0, 0, 0], ["Mn", "2d", 0, 0, 0.5], ["Mn", "4k", 0.25, 0.25, 0.2466], ["F", "4g", 0, 0.2066, 0], ["F", "4h", 0, 0.2136, 0.5], ["F", "8l", 0.2346, 0.0348, 0.2411]], "relaxed_in": "r²SCAN+U (U = 1.7 eV on Mn)", "starting_structure": "a calculated one from the Alexandria database"}, "ground_state": {"method": "r²SCAN+U", "program": "our DFT code", "energy_above_hull_meV_per_atom": 82, "magnetic_order": "ferrimagnetic", "kind_of_order_is_decided_in_this_method": false}, "notes_on_the_results": {"notes": ["The basins leave out 3% of the cell, where the density is under 0.001 electrons per bohr³.", "The remaining notes are on the crystal's structure and ground state.", "The magnetic order is undecided, since the lowest states are too close to rank with confidence.", "The gap depends on the order: in r²SCAN+U and on the same k-points, another state, with opposed spins and no net moment, has a gap that is 0.13 eV wider."]}, "run_times": {"this_property": ["Our DFT code, r²SCAN+U single point with Bader charges (12 atoms, 240 k-points, spin-polarised): 48 s on 16 vCPUs (AMD EPYC)."]}}